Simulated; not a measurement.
{"material": "amorphous Mg₀.₈Ta₀.₂O₁.₃ on SiGe₃", "family": "amorphous insulators on silicon, germanium and other cubic channels", "design": {"channel": "SiGe3", "host": "Mg", "guest": "Ta", "share": 0.2, "nitrogen": 0}, "what": "band alignment of amorphous Mg₀.₈Ta₀.₂O₁.₃ and SiGe₃(001), as the mean of 10 stacks", "method": "A stack is periodic, with two abrupt interfaces on SiGe₃(001), and has no native oxide, interlayer, hydrogen or fixed charge. The insulator has just enough extra anions to take the electrons of the faces' cut bonds. The channel is an unstrained, ordered cell of eight atoms, and not a random alloy. The insulator was melted and quenched between the faces by the learned potential PET-MAD, with every mass set to 25 u, under restraints that keep the channel whole, its back bonds free of anions, the anions apart and the film unpolarised. Then r²SCAN relaxed it for up to about eight steps at one k-point, with the channel's inner planes held, and lined up the two sides by the potentials at their atoms. The insulator's edges are medians over 6 cells of the glass alone, which PET-MAD quenched and r²SCAN relaxed. They are from PBE0 with 1/ε∞ of exact exchange, in one snapshot of PET-MAD's zero-point and 300 K vibrations. The channel's edges are HSE06's at r²SCAN's lattice, with the valence edge raised as spin–orbit coupling raises r²SCAN's. The code is our DFT code, but for the channel's lattice and spin–orbit shift and the glass's ε∞, which are VASP's. The optical permittivity is from r²SCAN in VASP.", "check_against_measurements": {"summary": "This method failed its check, against internal photoemission from one group on 12 channels and photoemission from seven groups on silicon. Between channels, a change in the insulator's conduction edge over the channel's valence edge was 0.68 eV off (root mean square), where 0.5 was allowed and predicting no change gives 0.70. A change of insulator was 0.69 eV off for electrons, against 0.64, and 0.87 for holes, against 0.92. Without silica, both were about twice as far off as predicting no change. Against internal photoemission, the conduction edges of insulators other than silica lay 0.5 eV too low on silicon, on average, and 0.5 eV too high on germanium. Barriers for holes were 0.7 eV too high on average, and Al₂O₃'s and HfO₂'s on silicon 0.9 to 2.3 eV too high. Nine of the alloy channels weren't compared, SiGe among them. The channel's gap, which the barrier for electrons subtracts, is unchecked, as are the density, the permittivity and the bonds.", "properties": {}}, "caveats": ["The potential feels no long-range field, and it sets where the ions near the interface end up, and so the interface's dipole. Melting eight pairs again in r²SCAN moved their mean barriers by up to 0.7 eV, and the standard errors leave that out.", "A stack has a gap if r²SCAN gives it over 0.3 eV at its one k-point. The others are averaged in, and the mean is unsound if they are the majority.", "By our own rule, a cell is partly crystallised if its cations' strongest Bragg peak is over half a perfect crystal's. Glassy ones have 0.15 to 0.4 of it, and some lie between.", "The hybrid's gaps of these glasses can miss those of real films by about 2 eV either way. Silica's is 9.9 eV against a measured 8.9 (Afanas'ev and Stesmans, 2000)."], "percent_of_stacks_with_a_gap": 100.0, "channel_gap_ev": 0.817, "values": {"electron_barrier_ev": 2.367, "hole_barrier_ev": 2.953, "insulator_gap_ev": 6.138, "density_g_cm3": 4.536, "optical_permittivity": 3.135}, "standard_errors_of_sampling": {"electron_barrier_ev": 0.081, "hole_barrier_ev": 0.082, "insulator_gap_ev": 0.037, "density_g_cm3": 0.041, "optical_permittivity": 0.02}, "standard_deviation_between_stacks_ev": 0.219, "with_the_glass_edges_from": {"r2scan": {"electron_barrier_ev": 1.671, "hole_barrier_ev": 1.518}, "hse06": {"electron_barrier_ev": 1.913, "hole_barrier_ev": 2.293}, "dielectric_dependent_pbe0_at_rest": {"electron_barrier_ev": 2.46, "hole_barrier_ev": 3.137}}, "partly_crystallised_but_counted_with_the_rest": {"stacks": "0 of 10", "cells_of_the_glass": "0 of 6"}, "definitions": "The barrier for holes is the channel's valence edge less the insulator's, and that for electrons is the insulator's conduction edge less the channel's. By our own rule, the glass's valence edge passes over one filled level for every 20 anions, which in oxides usually puts it 0.2 to 0.7 eV under the highest, and with nitrogen can put it further. Its conduction edge passes over up to as many empty levels that are spread over fewer than ten atoms.", "run_times": ["r²SCAN and HSE06 on the channel's crystal in our DFT code (8 atoms): 227 s on 16 vCPUs (AMD EPYC).", "melt, quench and vibrations of the glass with PET-MAD, 6 runs (115 atoms): 1,229 to 3,295 s each on 4 vCPUs (AMD EPYC, Intel Xeon).", "r²SCAN relaxation of the glass in our DFT code, 6 runs (115 atoms): 214 to 335 s each on 16 vCPUs (AMD EPYC, Intel Xeon).", "levels of the glass in our DFT code, once with HSE06 and twice with dielectric-dependent PBE0, 6 runs (115 atoms): 270 to 458 s each on 16 vCPUs (AMD EPYC, Intel Xeon).", "melt and quench of the insulator on the channel with PET-MAD, 10 runs (242 atoms): 1,206 to 2,637 s each on 16 vCPUs (AMD EPYC).", "r²SCAN relaxation of the stack in our DFT code, 10 runs (242 atoms): 223 to 637 s each on 16 vCPUs (AMD EPYC, Intel Xeon)."]}